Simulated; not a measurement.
{"film": "amorphous In–Ga–Zn oxide (In:Ga:Zn = 2:3:1)", "defect": "none", "method": "Plane-wave PAW DFT in VASP 6.6.1, with the potentials In_d, Ga_d_GW, Zn, O and H, at 450 eV, in a periodic amorphous cell of about 72 metal atoms, made self-consistent at the one k-point (¼, ¼, ¼). Each run begins with a rough one in PBEsol, which in a charged cell gives a BRMIX warning, as it starts from neutral atoms. Every run is a single point at a structure that r²SCAN relaxed in our DFT code, in a cell that a learned potential had quenched. r²SCAN and LAK are meta-GGAs, and HSE06 is a screened hybrid. A quadrupole coupling, as NMR sees it, is C_Q = eQV_zz/h, where V_zz is the largest principal value in size of the electric field gradient at the nucleus, with the atoms at rest and no spin. η is that tensor's asymmetry, from 0 to 1, and near 1 the sign of C_Q means little. Q is 2.85783 for ²H, −25.58 for ¹⁷O, 772 for ¹¹⁵In, 107 for ⁷¹Ga and 122 for ⁶⁷Zn, in mb (Pyykkö, Mol. Phys. 116, 1328, 2018), the last good to 8%. The cores are frozen, so their polarisation is left out. Semicore r²SCAN frees the s and p shells under the metals' d shells, with their _sv_GW potentials at 520 eV. In, Ga and Zn count as bonded to O within 2.65, 2.35 and 2.5 Å, and to H within 2.45, 2.2 and 2.25, and H to O within 1.3.", "film's_making": "The film is modelled by 8 cubic, periodic and stoichiometric cells of 174 atoms, with no surface and no hydrogen of their own. A learned potential cooled each from a melt, at 10 K/ps from 1,900 to 700 K, at no pressure. r²SCAN relaxed the cells to zero pressure, though a cube keeps a shear stress of about 1 GPa, and aged them: it put a vacancy (neutral, and +2) or a proton at each O, or a hydride beside each metal atom, relaxed, undid that and relaxed again, and kept any form that was over 0.04 eV lower with no O–O or metal–metal bond. A wider search can still find lower ones. A sputtered or ALD film isn't made so, and its structure may differ.", "known_errors": "Against PySCF's r²SCAN with all electrons in 11 small molecules, the gradients at In, Ga and Zn were on average 10 to 12% too small with the usual potentials, and 2 to 4% with semicore ones, which free the next s and p shells. With either they were about 4% too small at O, and 3% too large at H. In four cells of amorphous InGaZnO₄, semicore potentials raised In's by 10%, Ga's by 9% and Zn's by 4%. No value here is corrected for that. In five defects' cells with the usual potentials, a cutoff of 600 eV or four k-points moved an element's in r²SCAN by under 1% on average. No larger cell was tried, and no second code has repeated a film.", "lab_check": "Against seven measured couplings of Zn, Ga and O in crystalline oxides and hydroxides, r²SCAN's median miss was 20%, which misses our bar of 15%, LAK's 20% and HSE06's 18%. r²SCAN's were 20 to 26% too small at three Ga, 43% at the one Zn, and up to 17% too large at three O. With semicore potentials, which we tried afterwards, its median miss was 18%. We found none at In or H, or in a film.", "series": "Quadrupole couplings: perfect cells of amorphous In–Ga–Zn oxide (In:Ga:Zn = 2:3:1)", "cell": {"name": "cell 3", "atoms": "In24 Ga36 Zn12 O102", "side_Å": 12.95, "film's_density_g/cm³": 5.81}, "¹¹⁵In": {"columns": "the atom (and its neighbours), its shortest and longest bonds in Å, C_Q in MHz in r²SCAN, LAK, HSE06 and semicore r²SCAN, and η in r²SCAN", "rows": ["0 (6 O) 2.11 2.29 -156 -154 -166 -161 0.73", "1 (5 O) 2.05 2.23 175 174 185 198 0.62", "2 (6 O) 2.07 2.40 -254 -253 -266 -265 0.16", "3 (6 O) 2.08 2.47 -86 -85 -92 -97 0.89", "4 (6 O) 2.12 2.36 224 223 235 236 0.24", "5 (6 O) 2.10 2.47 -287 -286 -302 314 0.98", "6 (6 O) 2.04 2.40 231 229 240 248 0.79", "7 (6 O) 2.06 2.37 -208 -207 -217 213 0.99", "8 (6 O) 2.09 2.32 187 185 196 201 0.19", "9 (4 O) 2.05 2.14 -264 -261 -279 -293 0.96", "10 (6 O) 2.08 2.28 232 230 243 250 0.89", "11 (5 O) 2.06 2.62 520 511 551 581 0.24", "12 (6 O) 2.10 2.59 -196 -195 -207 -208 0.15", "13 (4 O) 2.04 2.17 -355 -350 -381 -405 0.31", "14 (6 O) 2.05 2.44 311 309 326 336 0.47", "15 (6 O) 2.08 2.55 123 120 127 136 0.79", "16 (6 O) 2.16 2.28 155 153 163 176 0.99", "17 (6 O) 2.10 2.25 -143 -143 -149 -157 0.36", "18 (6 O) 2.08 2.30 -162 -159 -170 -175 0.52", "19 (6 O) 2.07 2.27 -78 -77 -82 75 0.85", "20 (6 O) 2.16 2.34 99 98 105 109 0.47", "21 (6 O) 2.08 2.35 197 194 206 219 0.53", "22 (5 O) 2.06 2.19 -197 -195 -210 -209 0.43", "23 (6 O) 2.09 2.36 -88 -88 -92 -104 0.77"], "mean_size_of_C_Q_MHz": {"all": {"r²SCAN": 205, "LAK": 203, "HSE06": 216, "semicore r²SCAN": 224}, "the 3 with 5 O": {"r²SCAN": 298, "LAK": 293, "HSE06": 315, "semicore r²SCAN": 329}, "the 19 with 6 O": {"r²SCAN": 180, "LAK": 178, "HSE06": 189, "semicore r²SCAN": 194}}}, "⁷¹Ga": {"columns": "the atom (and its neighbours), its shortest and longest bonds in Å, C_Q in MHz in r²SCAN, LAK, HSE06 and semicore r²SCAN, and η in r²SCAN", "rows": ["24 (5 O) 1.86 2.03 -11.5 -11.6 -12.2 -12.7 0.85", "25 (4 O) 1.83 1.88 -11.2 -11.3 -11.7 -12.3 0.88", "26 (5 O) 1.85 2.03 19.7 19.8 20.4 22.0 0.60", "27 (4 O) 1.80 1.92 19.0 19.0 19.7 20.2 0.75", "28 (4 O) 1.85 1.87 25.3 25.2 25.9 28.1 0.27", "29 (4 O) 1.82 1.90 12.7 12.7 13.2 14.2 0.98", "30 (5 O) 1.84 2.34 -5.8 -5.7 -5.9 -6.9 0.29", "31 (5 O) 1.87 2.01 -7.5 -7.6 -7.7 -8.0 0.32", "32 (4 O) 1.82 1.89 16.5 16.5 17.2 18.5 0.88", "33 (4 O) 1.84 1.96 -23.9 -24.1 -24.7 -26.0 0.23", "34 (5 O) 1.81 2.00 -12.3 -12.3 -12.9 -13.3 0.39", "35 (5 O) 1.83 2.22 -18.5 -18.7 -19.3 -19.9 0.27", "36 (5 O) 1.81 2.02 -12.1 -12.3 -12.6 -13.4 0.62", "37 (5 O) 1.85 2.02 -11.8 -11.9 -12.3 -12.8 0.74", "38 (4 O) 1.82 1.87 -7.2 -7.2 -7.5 -8.0 0.81", "39 (5 O) 1.89 2.02 15.0 15.1 15.3 16.1 0.52", "40 (4 O) 1.82 1.86 10.1 10.1 10.5 10.9 0.47", "41 (5 O) 1.85 2.05 7.1 7.3 7.5 7.4 0.31", "42 (5 O) 1.89 1.99 22.8 23.0 23.7 24.8 0.83", "43 (4 O) 1.81 1.86 23.1 23.1 23.9 25.5 0.36", "44 (4 O) 1.83 1.88 14.4 14.6 14.8 15.8 0.15", "45 (4 O) 1.81 1.89 -16.1 -16.2 -17.0 -17.9 0.36", "46 (5 O) 1.85 2.14 -14.6 -14.6 -15.0 -16.3 0.70", "47 (5 O) 1.83 2.06 8.3 8.4 8.6 9.1 0.65", "48 (4 O) 1.82 1.93 20.4 20.4 21.3 22.2 0.32", "49 (4 O) 1.83 1.88 17.4 17.3 18.0 19.2 0.59", "50 (5 O) 1.82 2.10 17.0 17.3 17.7 18.0 0.50", "51 (4 O) 1.86 1.90 -11.7 -11.7 -12.3 -12.8 0.78", "52 (4 O) 1.87 1.89 13.4 13.4 13.7 15.2 0.55", "53 (4 O) 1.83 1.88 14.1 14.1 14.6 15.6 0.35", "54 (4 O) 1.83 1.93 -17.4 17.5 18.0 -18.8 0.99", "55 (4 O) 1.80 1.92 22.5 22.4 23.3 24.4 0.31", "56 (4 O) 1.84 1.87 -13.3 -13.4 -14.0 -15.0 0.70", "57 (4 O) 1.83 1.88 12.0 11.9 12.4 13.0 0.75", "58 (4 O) 1.85 1.93 23.6 23.7 24.6 25.7 0.48", "59 (4 O) 1.81 1.91 9.0 9.0 9.3 9.8 0.40"], "mean_size_of_C_Q_MHz": {"all": {"r²SCAN": 15.0, "LAK": 15.0, "HSE06": 15.5, "semicore r²SCAN": 16.4}, "the 22 with 4 O": {"r²SCAN": 16.1, "LAK": 16.1, "HSE06": 16.7, "semicore r²SCAN": 17.7}, "the 14 with 5 O": {"r²SCAN": 13.1, "LAK": 13.3, "HSE06": 13.7, "semicore r²SCAN": 14.3}}}, "⁶⁷Zn": {"columns": "the atom (and its neighbours), its shortest and longest bonds in Å, C_Q in MHz in r²SCAN, LAK, HSE06 and semicore r²SCAN, and η in r²SCAN", "rows": ["60 (4 O) 1.96 2.03 -11.9 -12.1 -12.1 -13.2 0.93", "61 (5 O) 1.90 2.37 -23.2 -23.7 -24.2 -24.5 0.49", "62 (5 O) 1.99 2.12 20.7 21.3 20.9 21.4 0.47", "63 (5 O) 1.94 2.42 19.8 20.3 20.4 20.1 0.61", "64 (3 O) 1.85 1.96 48.1 48.9 48.9 50.1 0.63", "65 (4 O) 1.86 2.08 -23.4 -23.5 -24.3 -24.0 0.91", "66 (5 O) 2.01 2.19 -9.3 -9.6 -9.4 -10.0 0.85", "67 (4 O) 1.94 2.12 21.8 22.2 22.0 22.8 0.60", "68 (4 O) 1.89 2.34 29.2 29.9 30.0 29.9 0.46", "69 (4 O) 1.90 1.97 24.0 24.4 24.1 25.8 0.56", "70 (5 O) 2.03 2.12 18.7 19.2 18.9 19.5 0.39", "71 (4 O) 1.96 2.02 19.6 20.0 19.9 20.7 0.85"], "mean_size_of_C_Q_MHz": {"all": {"r²SCAN": 22.5, "LAK": 22.9, "HSE06": 22.9, "semicore r²SCAN": 23.5}, "the 6 with 4 O": {"r²SCAN": 21.6, "LAK": 22.0, "HSE06": 22.1, "semicore r²SCAN": 22.7}, "the 5 with 5 O": {"r²SCAN": 18.3, "LAK": 18.8, "HSE06": 18.8, "semicore r²SCAN": 19.1}}}, "¹⁷O": {"columns": "the atom (and its neighbours), its shortest and longest bonds in Å, C_Q in MHz in r²SCAN, LAK, HSE06 and semicore r²SCAN, and η in r²SCAN", "rows": ["72 (InGaZn) 1.82 2.08 4.49 4.16 4.65 4.50 0.10", "73 (Ga2Zn) 1.80 2.37 -3.56 -3.28 -3.78 -3.58 0.91", "74 (Ga2Zn) 1.84 1.95 4.87 4.57 5.06 4.89 0.60", "75 (Ga3) 1.87 1.91 6.05 5.62 6.28 6.07 0.35", "76 (InGaZn) 1.81 2.10 6.15 5.72 6.35 6.14 0.56", "77 (InGaZn2) 1.87 2.19 2.43 2.23 2.59 2.44 0.43", "78 (Ga2Zn) 1.84 2.01 4.70 4.39 4.91 4.72 0.54", "79 (Ga3) 1.85 1.96 6.50 6.06 6.71 6.51 0.42", "80 (Ga3) 1.86 1.89 5.18 4.86 5.33 5.20 0.62", "81 (InGa2) 1.85 2.27 5.47 5.18 5.66 5.49 0.39", "82 (Ga3) 1.88 1.89 5.60 5.26 5.77 5.63 0.30", "83 (InGa2) 1.83 2.06 5.20 4.92 5.37 5.21 0.49", "84 (In2GaZn) 1.93 2.19 -2.62 -2.60 -2.60 -2.63 0.77", "85 (In2Ga) 1.85 2.21 4.72 4.30 5.00 4.73 0.71", "86 (In2Ga) 1.86 2.14 4.38 4.00 4.66 4.39 0.54", "87 (In2Ga) 1.87 2.14 3.79 3.49 3.97 3.79 0.26", "88 (InGa2) 1.86 2.08 4.30 3.96 4.56 4.31 0.46", "89 (In2Ga) 1.88 2.18 3.58 3.35 3.72 3.58 0.71", "90 (InGa2) 1.82 2.26 4.88 4.54 5.09 4.89 0.67", "91 (Ga2Zn) 1.83 1.96 4.99 4.73 5.14 5.00 0.38", "92 (Ga4) 1.87 2.14 2.67 2.61 2.69 2.68 0.86", "93 (InGa2) 1.88 2.15 5.72 5.39 5.92 5.74 0.52", "94 (Ga3) 1.83 1.96 4.16 3.89 4.34 4.18 0.46", "95 (In2Zn2) 1.90 2.23 1.37 1.37 1.31 1.35 0.36", "96 (In2Ga) 1.86 2.14 5.03 4.67 5.27 5.04 0.12", "97 (InGaZn) 1.84 2.13 -3.61 -3.41 -3.78 -3.62 0.81", "98 (InGaZn) 1.90 2.15 2.89 2.61 3.04 2.90 0.50", "99 (In2Ga2) 1.87 2.40 2.39 2.31 2.44 2.38 0.94", "100 (InGa3) 1.89 2.47 -2.39 -2.26 -2.47 -2.39 0.46", "101 (Ga2Zn) 1.85 2.11 5.10 4.88 5.22 5.12 0.86", "102 (InGa3Zn) 1.95 2.34 2.29 2.15 2.43 2.30 0.88", "103 (InGaZn2) 1.96 2.12 -0.94 -0.84 -1.09 -0.94 0.59", "104 (In2Ga2) 1.88 2.26 3.01 2.96 3.00 2.99 0.64", "105 (InGa2) 1.82 2.36 4.40 4.03 4.62 4.42 0.35", "106 (InGa3) 1.88 2.55 4.62 4.41 4.74 4.63 0.05", "107 (In2GaZn) 1.93 2.21 2.32 2.15 2.48 2.32 0.69", "108 (Ga2Zn2) 1.84 2.34 -3.29 -3.13 -3.44 -3.29 0.71", "109 (InGa3) 1.88 2.30 3.01 2.86 3.06 3.00 0.41", "110 (In2Ga2) 1.89 2.42 2.05 1.96 2.13 2.06 0.41", "111 (In3Ga) 2.11 2.22 -2.29 -2.18 2.43 -2.28 0.97", "112 (In3Zn) 1.98 2.24 2.28 2.27 2.25 2.25 0.83", "113 (InZn2) 1.86 2.06 4.60 4.13 4.85 4.61 0.85", "114 (InGa2) 1.85 2.19 5.76 5.37 5.99 5.78 0.44", "115 (In3Zn) 2.01 2.26 -1.76 -1.61 -1.93 -1.76 0.78", "116 (In3Ga) 1.89 2.23 -2.54 -2.42 -2.64 -2.53 0.37", "117 (InGaZn) 1.83 2.09 4.29 3.97 4.51 4.29 0.28", "118 (InGa2) 1.82 2.22 5.08 4.70 5.34 5.10 0.47", "119 (In2Zn2) 1.95 2.21 -1.91 -1.86 2.01 -1.91 0.98", "120 (InGaZn2) 1.85 2.19 -2.89 -2.76 -2.99 -2.91 0.51", "121 (InGaZn) 1.83 2.11 5.07 4.67 5.29 5.08 0.41", "122 (In2Ga) 1.81 2.10 5.64 5.20 5.86 5.65 0.71", "123 (In3Zn) 1.94 2.26 -0.91 -0.92 -0.93 -0.91 0.56", "124 (In2GaZn) 1.89 2.30 -1.65 -1.55 -1.77 -1.65 0.91", "125 (In2GaZn) 2.02 2.21 -2.09 -1.99 -2.19 -2.10 0.26", "126 (Ga2Zn) 1.82 1.94 -4.42 -4.18 -4.59 -4.44 0.99", "127 (InGa2Zn) 1.88 2.22 -2.13 -2.10 -2.13 -2.14 0.61", "128 (InGa2Zn) 1.87 2.32 2.62 2.43 2.71 2.63 0.61", "129 (InGa2) 1.83 2.10 4.78 4.42 5.03 4.80 0.08", "130 (InGaZn) 1.91 2.13 4.18 4.00 4.32 4.19 0.27", "131 (In2GaZn) 1.85 2.24 -2.67 -2.56 -2.71 -2.66 0.62", "132 (In2Ga2) 1.86 2.62 -2.90 -2.72 -3.01 -2.91 0.50", "133 (In2Ga) 1.86 2.14 3.73 3.62 3.77 3.73 0.40", "134 (In2Zn) 1.96 2.15 2.84 -2.55 3.10 2.85 0.90", "135 (InGa2Zn) 1.88 2.42 3.51 3.24 3.70 3.52 0.73", "136 (InGa2) 1.85 2.08 4.64 4.35 4.84 4.65 0.67", "137 (InGaZn2) 1.91 2.20 2.32 2.24 2.45 2.33 0.37", "138 (InGa2) 1.80 2.15 4.09 3.86 4.24 4.09 0.86", "139 (In2Ga) 1.81 2.14 4.99 4.59 5.25 4.99 0.55", "140 (InGa2) 1.81 2.06 6.04 5.70 6.24 6.05 0.18", "141 (Ga2Zn) 1.84 1.94 4.40 4.12 4.54 4.41 0.84", "142 (In3Ga) 1.90 2.34 2.57 2.44 2.64 2.56 0.85", "143 (In2Zn) 1.89 2.20 6.87 6.40 7.09 6.86 0.67", "144 (In2Ga) 1.83 2.19 -2.14 -2.06 -2.20 -2.15 0.89", "145 (InGa2) 1.86 2.11 5.93 5.54 6.13 5.94 0.62", "146 (InGa2) 1.84 2.26 6.33 5.88 6.57 6.35 0.42", "147 (Ga2Zn) 1.81 2.11 -4.25 -4.10 -4.36 -4.26 0.71", "148 (In3Ga) 1.98 2.47 2.90 2.76 2.98 2.90 0.50", "149 (Ga2Zn) 1.83 2.03 5.80 5.36 6.01 5.81 0.78", "150 (In2GaZn) 1.85 2.36 4.04 3.82 4.21 4.05 0.78", "151 (In2Ga2) 1.87 2.59 3.86 3.64 4.00 3.87 0.67", "152 (In2Ga) 1.83 2.21 -4.04 -3.80 -4.20 -4.03 0.73", "153 (In2Ga2) 1.93 2.39 2.19 2.10 2.25 2.18 0.58", "154 (InGa2) 1.83 2.12 5.75 5.29 6.01 5.76 0.48", "155 (In2GaZn) 1.89 2.33 3.03 2.96 3.14 3.04 0.11", "156 (In3Zn) 1.94 2.29 3.89 3.66 4.12 3.89 0.14", "157 (In2GaZn) 1.97 2.21 -1.83 -1.77 -1.89 -1.82 0.92", "158 (InGaZn) 1.85 2.09 4.69 4.45 4.83 4.70 0.36", "159 (InGa2) 1.88 2.21 3.81 3.59 4.00 3.82 0.50", "160 (InGa2) 1.87 2.26 -3.13 -2.99 -3.24 -3.14 0.94", "161 (In3) 2.05 2.10 5.79 5.31 6.09 5.78 0.33", "162 (In2Ga) 1.82 2.17 4.52 4.17 4.75 4.54 0.58", "163 (InGa2) 1.82 2.25 5.51 5.15 5.71 5.53 0.51", "164 (InGa2) 1.87 2.11 5.97 5.54 6.24 5.99 0.55", "165 (In2Ga) 1.85 2.19 5.84 5.43 6.08 5.84 0.53", "166 (InGaZn) 1.88 2.12 -3.60 -3.42 -3.75 -3.59 0.85", "167 (InGa2) 1.82 2.26 4.95 4.57 5.19 4.98 0.57", "168 (InGa2) 1.83 2.16 4.79 4.47 4.97 4.80 0.38", "169 (InGa2) 1.86 2.10 4.05 3.77 4.22 4.06 0.29", "170 (InGa2) 1.86 2.24 4.96 4.65 5.18 4.97 0.63", "171 (In2Ga2) 1.96 2.35 -3.80 -3.64 -3.92 -3.79 0.25", "172 (InGa3) 1.88 2.40 3.25 3.12 3.32 3.26 0.57", "173 (In3Ga) 1.96 2.37 2.53 2.42 2.65 2.53 0.59"], "mean_size_of_C_Q_MHz": {"all": {"r²SCAN": 3.93, "LAK": 3.68, "HSE06": 4.08, "semicore r²SCAN": 3.93}, "the 62 with 3 metals": {"r²SCAN": 4.78, "LAK": 4.46, "HSE06": 4.98, "semicore r²SCAN": 4.79}, "the 39 with 4 metals": {"r²SCAN": 2.6, "LAK": 2.48, "HSE06": 2.69, "semicore r²SCAN": 2.6}}}, "run_times": ["r²SCAN ground state, with core levels and field gradients, in VASP (174 atoms): 784 s on 16 vCPUs (AMD EPYC).", "LAK ground state, with core levels and field gradients, in VASP (174 atoms): 747 s on 16 vCPUs (AMD EPYC).", "HSE06 ground state, with core levels and field gradients, in VASP (174 atoms): 4,142 s on 16 vCPUs (Intel Xeon).", "semicore r²SCAN ground state, with core levels and field gradients, in VASP (174 atoms): 2,616 s on 16 vCPUs (AMD EPYC)."]}